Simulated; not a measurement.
{"formula": "CaNiGe", "space_group": "P4/nmm", "property": "surface energy and work function", "of": {"face": "(1 0 0)", "termination": "half a plane of CaNiGe, with CaNiGe at 2.08 Å beneath it as cut"}, "method": {"name": "r²SCAN on a slab", "program": "dft", "known_error": "In our r²SCAN tests, work functions were 0.2 eV too low on average and up to 0.7 (37 faces of 16 crystals), and five elements' mean surface energies within 21% of measurement; compounds' are untested."}, "notes": ["The slab has no spin, so any moment that Ni would take up at the face is left out.", "The surface stress is rough: in our test on one face of a metal, it went from 0.8 to 1.9 N/m with the mesh and the thickness.", "The cut leaves half of one plane on each side, and a face that ends in a whole plane can have very different values.", "The slab is bare and stoichiometric. A learned potential (PET-OMat) chose its cut and starting positions, from which r²SCAN relaxed it. A reconstruction may have been missed, and no other thickness was tried.", "The remaining notes are on the crystal's structure and ground state.", "A real form can lie above another if it is made at high pressure or temperature. DFT can also misrank two forms, as r²SCAN puts rutile above anatase, and hcp Co above bcc."], "values": {"surface_energy_J_per_m2": 1.09, "work_function_eV": 3.5, "tensile_surface_stress_averaged_over_directions_N_per_m": 1.0, "outer_atoms_move_out_from_slab_middle_A": {"Ca": 0.22, "Ni": -0.25, "Ge": 0.12}}, "structure": {"origin_choice": 2, "cell": {"a": 4.16, "c": 6.609}, "sites": [["Ca", "2c", 0.25, 0.25, 0.3203], ["Ni", "2a", 0.75, 0.25, 0], ["Ge", "2c", 0.25, 0.25, 0.816]], "relaxed_in": "r²SCAN", "starting_structure": "a calculated one from the Materials Project", "slab": {"atoms": 48, "thickness_A": 16.6, "surface_cell": {"a": 4.16, "b": 13.22, "gamma": 90.0}}}, "ground_state": {"method": "r²SCAN", "program": "dft", "energy_above_hull_meV_per_atom": 22, "magnetic_order": "none"}, "notes_on_the_results": {"notes": ["The cut breaks 18.2 Ca–Ge (3.08 to 3.28 Å), 7.3 Ca–Ca (3.78 Å), 7.3 Ca–Ni (2.97 Å), 7.3 Ni–Ge (2.41 Å) and 7.3 Ni–Ni (2.94 Å) bonds per nm², for the two new faces together.", "Another cut of this face gives 0.96 J/m².", "The remaining notes are on the crystal's structure and ground state.", "The crystal lies 22 meV per atom above another structure of this formula, one from Alexandria in space group P2_1/c."]}, "run_times": {"this_property": ["The learned potential PET-OMat, first guess at the structure, which DFT may not use (6 atoms): 11 s on 4 vCPUs (AMD EPYC).", "The learned potential PET-OMat, screening and relaxations of candidate slabs, 3 runs (at most 112 atoms): from 29 s (1 face) to 1.9 min (12 faces) on 16 vCPUs, summing to 3.0 min.", "r²SCAN relaxation in a fixed cell, 4 runs (cell with vacuum): from 11 s (12 atoms, 81 k-points, 4 steps) to 2.6 min (48 atoms, 27 k-points, 5 steps) on 16 vCPUs (AMD EPYC), summing to 4.3 min.", "r²SCAN single point, 4 runs: from 20 s (6 atoms, 1,690 k-points) to 47 s (6 atoms, 1,729 k-points) on 4 vCPUs (AMD EPYC), summing to 2.1 min.", "r²SCAN single point, 4 runs: from 21 s (12 atoms, 1,040 k-points) to 3.2 min (48 atoms, 65 k-points, cell with vacuum) on 16 vCPUs (AMD EPYC), summing to 4.7 min.", "Together these used 3.3 vCPU-hours.", "These runs were for 4 cuts of its faces together."]}}